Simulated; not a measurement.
{"formula": "Sc6ZnAs2", "space_group": "P-62m", "property": "electric field gradients and quadrupole couplings", "method": {"name": "r²SCAN", "program": "dft", "known_error": "In our tests on 74 crystals, none a known magnet or with a U, 83 quadrupole couplings lay typically 10% from the measured ones, but small ones can be far off, and in four salts with nearly degenerate d orbitals Fe's Mössbauer splittings were mostly 1.6 to 3 times too large."}, "notes": ["The gradients are for atoms at rest. Vzz is the tensor's principal value of largest size. A coupling is the size of eQVzz/h, for the isotope's tabulated quadrupole moment Q (Stone, IAEA, INDC(NDS)-0833, 2021). A site's number counts its element's sites in the structure's order.", "The gradients are those of the magnetic state, whose order, uneven filling of the orbitals or slight distortion can give a site a gradient or an asymmetry that the structure's symmetry forbids. Where it makes a site's atoms differ, the largest is given. An NQR line leaves out the hyperfine field of that order, which would split it.", "The remaining notes are on the crystal's structure and ground state.", "r²SCAN can give a metal moments that are too large, or that the real one lacks, and can choose the wrong order."], "caution": "Some of these results are doubtful; see the notes after them.", "structure": {"cell": {"a": 7.332, "c": 3.978}, "sites": [["Sc", "3f", 0.4136, 0, 0], ["Sc", "3g", 0.7488, 0, 0.5], ["Zn", "1a", 0, 0, 0], ["As", "2d", "1/3", "2/3", 0.5]], "relaxed_in": "r²SCAN", "starting_structure": "a calculated one from the Alexandria database"}, "values": {"sites": {"Sc1": {"Vzz_1e21_V_per_m2": -2.46, "asymmetry": 0.29, "isotope": "45Sc", "quadrupole_coupling_size_MHz": 13.1, "highest_NQR_line_MHz": 2.78}, "Sc2": {"Vzz_1e21_V_per_m2": 1.45, "asymmetry": 0.93, "isotope": "45Sc", "quadrupole_coupling_size_MHz": 7.71, "highest_NQR_line_MHz": 1.5}, "Zn": {"Vzz_1e21_V_per_m2": -1.62, "asymmetry": 0.0, "isotope": "67Zn", "quadrupole_coupling_size_MHz": 4.78, "highest_NQR_line_MHz": 1.43}, "As": {"Vzz_1e21_V_per_m2": 1.44, "asymmetry": 0.0, "Vzz_axis": "along c", "isotope": "75As", "quadrupole_coupling_size_MHz": 10.8, "highest_NQR_line_MHz": 5.42}}}, "ground_state": {"method": "r²SCAN", "program": "dft", "energy_above_hull_meV_per_atom": 30, "magnetic_order": "ferromagnetic"}, "notes_on_the_results": {"notes": ["By Löwdin's projections, As's p orbital along the axis of Vzz holds 1.40 electrons, and the two across it 1.41 each on average. These counts move charge from anions to cations, so they compare only between sites with like neighbours, and to about 0.03 electron. In our tests an imbalance of under 0.2 electron followed the gradient poorly.", "At Sc1, Sc2 and Zn, a coarser mesh of k-points may change the gradient by up to a quarter, or by 0.04 × 10²¹ V/m² where it is small.", "Where the asymmetry is near 1, Vzz's sign and axis say little."]}, "run_times": {"this_property": ["r²SCAN single point with electric field gradients, 2 runs (9 atoms, spin-polarised): 66 s (1,296 k-points) and 2.0 min (2,541 k-points) on 16 vCPUs (AMD EPYC).", "r²SCAN single point, 2 runs (9 atoms, 637 k-points, spin-polarised): 83 s to 3.8 min each on 4 vCPUs (AMD EPYC).", "Together these used 71 vCPU-minutes."]}}